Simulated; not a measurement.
{"formula": "Cs2MoBrCl6", "space_group": "P-1", "property": "relaxed structure and formation energy", "method": {"name": "r²SCAN+U+rVV10 (U = 2.7 eV on Mo)", "program": "dft", "known_error": "On oxides and halides with a U in our tests, it missed measured formation enthalpies by 0.03 eV per atom and volumes by 2% on average. Its competing phases and elements may have used any of our builds. Put on one zero, their energies agreed within 0.13 meV per atom in nine of ten, but about one magnetic run in fifty ended in another state."}, "notes": ["The hull is built from a list of measured and predicted phases of these elements, in the same method. Most of those were relaxed by a learned potential and then loosely by DFT, which in a few left the potential's cell as it was.", "The energies of the metals with a U, and of O₂, F₂ and Cl₂, each have a shift that is fitted to measured formation enthalpies.", "A label such as Cl1 counts that element's sites, in the structure's order.", "The formation energy is relative to bcc Cs, Mo's fitted energy, solid Br₂ and Cl₂'s fitted energy.", "Our list of phases has no other structure of this formula, so none was compared.", "A non-collinear magnetic order, of which none was calculated, may be lower.", "r²SCAN+U+rVV10 can choose the wrong magnetic order, or give one to a crystal that really has none."], "caution": "Some of these results are doubtful; see the notes after them.", "structure": {"cell": {"a": 5.9, "b": 7, "c": 8.686, "alpha": 109.25, "beta": 108.97, "gamma": 92.05}, "sites": [["Cs", "2i", 0.4049, 0.6318, 0.2802], ["Mo", "1a", 0, 0, 0], ["Br", "1g", 0, 0.5, 0.5], ["Cl", "2i", 0.1643, 0.2, 0.8746], ["Cl", "2i", 0.1844, 0.7227, 0.8819], ["Cl", "2i", 0.3583, 0.1243, 0.2645]], "relaxed_in": "r²SCAN+U+rVV10 (U = 2.7 eV on Mo)", "before_relaxation": {"source": "a calculated one from the Alexandria database", "space_group": "P1", "cell": {"a": 6.078, "b": 7.279, "c": 9.065, "alpha": 73.12, "beta": 70.76, "gamma": 81.76}, "sites": [["Cs", "1a", 0, 0, 0], ["Cs", "1a", 0.2621, 0.7265, 0.5908], ["Mo", "1a", 0.1181, 0.3644, 0.2983], ["Br", "1a", 0.6448, 0.8956, 0.7732], ["Cl", "1a", 0.0623, 0.4741, 0.035], ["Cl", "1a", 0.1788, 0.2574, 0.5563], ["Cl", "1a", 0.3667, 0.1035, 0.2155], ["Cl", "1a", 0.4332, 0.5591, 0.1977], ["Cl", "1a", 0.8018, 0.1789, 0.391], ["Cl", "1a", 0.8731, 0.6274, 0.3807]]}}, "values": {"formation_energy_eV_per_atom": -1.462, "energy_above_hull_meV_per_atom": 117, "band_gap_eV": 1.01, "gap_is_direct": false, "least_direct_gap_eV": 1.02, "density_g_per_cm3": 3.44, "volume_Å3_per_atom": 31.62, "magnetic_order": "ferrimagnetic", "kind_of_order_is_decided_in_this_method": false, "net_moment_μB_per_formula_unit": 1.0, "dimensions_of_bonding": 3, "is_polar": false, "nearest_neighbours_Å": {"Mo–Cl": 2.36, "Br–Cl": 2.96, "Cs–Cl": 3.51}, "neighbours": {"Cs": "9 Cl at 3.51 to 3.79 Å and 2 Br at 3.72 and 3.77 Å", "Mo": "6 Cl (2 at 2.36, 2 at 2.38 and 2 at 2.43 Å) [MoCl₆ octahedron]", "Br": "2 Cl at 2.96 Å (180° apart) and 4 Cs (2 at 3.72 and 2 at 3.77 Å)", "Cl1": "1 Mo at 2.38 Å and 3 Cs (1 at 3.56, 1 at 3.59 and 1 at 3.60 Å)", "Cl2": "1 Mo at 2.36 Å, 1 Br at 2.96 Å (Mo–Cl–Br 119°) and 3 Cs (1 at 3.56, 1 at 3.76 and 1 at 3.79 Å)", "Cl3": "1 Mo at 2.43 Å and 3 Cs at 3.51 Å"}, "lowest_mixture_of_other_formulas": [{"formula": "Cs2MoCl6", "space_group": "Fm-3m", "share_of_atoms": 0.9, "formation_energy_eV_per_atom": -1.755, "structure_is_from": "the Materials Project"}, {"formula": "Br2", "share_of_atoms": 0.1}], "energy_above_that_mixture_meV_per_atom": 117}, "notes_on_the_results": {"notes": ["DFT reaches this structure both by itself and after a learned potential has taken the relaxation's first steps. No distortion of lower symmetry was looked for, except any that an order of spins or orbitals brings, so the crystal may be unstable against one.", "The crystal's relaxation began in space group P1 with 10 atoms in the primitive cell, and ended within 0.03 Å of the higher symmetry of space group P-1.", "The magnetic order is undecided, since the lowest states are too close to rank with confidence.", "The gap depends on the order: in r²SCAN+U+rVV10 and on the same k-points, another state, with opposed spins and no net moment, has a gap that is 0.08 eV wider.", "Occupations of the d shells' natural orbitals, out of 1 for each spin, with U = 2.7 eV on Mo: Mo, majority 0.98, 0.94, 0.45, 0.41, 0.32 and minority 0.39, 0.38, 0.20, 0.17, 0.16.", "The electrons with a U may settle in several states, and this is the lowest that a search found in this cell.", "The band gap is indirect, from Γ to a point near k = (0, 0, 0.2). At their nearest, the two edges' k-points lie 0.16 Å⁻¹ apart. Both edges of the gap belong to the majority spin. The least direct gap within one spin lies at Γ. Here k is in the reciprocal axes of the conventional cell.", "The gap in r²SCAN+U+rVV10 may be too narrow, but a U on Mo or W can also open a gap in a crystal that is really a metal."]}, "run_times": {"relaxation_and_ground_state": ["The learned potential PET-MAD, first guess at the structure, which DFT may not use (10 atoms): 14 s on 4 vCPUs (AMD EPYC).", "r²SCAN+U+rVV10 single point, 33 runs (spin-polarised): from 9 s (10 atoms, 36 k-points, light settings) to 46 s (10 atoms, 144 k-points) on 16 vCPUs (Intel Xeon), summing to 12 min.", "r²SCAN+U+rVV10 single point, 3 runs (10 atoms, light settings): from 21 s (36 k-points) to 45 s (24 k-points, spin-polarised) on 4 vCPUs (Intel Xeon), summing to 87 s.", "r²SCAN+U+rVV10 search for the lowest filling of the orbitals, 3 runs (10 atoms, spin-polarised, light settings): from 68 s (12 k-points) to 4.4 min (8 k-points) on 4 vCPUs (Intel Xeon), summing to 9.9 min.", "r²SCAN+U+rVV10 relaxation, 6 runs (spin-polarised): from 27 s (10 atoms, 36 k-points, 2 steps) to 4.3 min (20 atoms, 81 k-points, 2 steps) on 16 vCPUs (Intel Xeon), summing to 8.9 min.", "r²SCAN+U+rVV10 single point with band energies, 2 runs (10 atoms, 162 k-points, spin-polarised): 33 s (bands at 51 k-points) and 35 s (bands at 140 k-points) on 16 vCPUs (Intel Xeon).", "Together these used 6.6 vCPU-hours."]}}